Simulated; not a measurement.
{"formula": "CsRb4I5", "space_group": "R-3m", "property": "refractive index and optical absorption", "method": {"name": "r²SCAN with spin–orbit coupling, by independent particles, with the shift that would give HSE06's gap without the coupling, and without excitons, local fields or phonons", "program": "dft", "known_error": "In our tests it missed 15 measured gaps of compounds of Tl, Pb or Bi by 0.4 eV on average, mostly too low, and eight refractive indices were 4% too high."}, "notes": ["Each transition is smeared by 0.1 eV, which limits how well an onset is placed.", "The onsets rest on HSE06's gap, which is too narrow in such halides, and leave out excitons, which lower a real edge and so take back part of that error. In our tests on five, that gap lay from 1.5 eV under the measured edge of absorption to 0.3 above it.", "The remaining notes are on the crystal's structure and ground state.", "The gap of a halide in r²SCAN+rVV10 is typically 25 to 35% too narrow, by our tests.", "With spin–orbit coupling a gap in r²SCAN+rVV10 is usually too narrow, so it needn't be nearer the real one than the gap without."], "values": {"refractive_index_at_long_wavelengths": 1.7, "electronic_permittivity": 2.89, "refractive_index_at_589_nm": 1.74, "birefringence_at_long_wavelengths": 0.001, "birefringence_at_589_nm": 0.002, "abbe_number": 26, "onset_of_direct_absorption_at_1_per_μm_eV": 4.64, "onset_above_band_gap_eV": 0.02, "onset_of_direct_absorption_at_10_per_μm_eV": 5.37, "direct_absorption_at_589_nm_per_μm": 0, "efficiency_of_an_ideal_solar_cell_0.5_μm_thick_by_direct_absorption_percent": 0.0}, "structure": {"cell": {"a": 5.209, "c": 64.032}, "sites": [["Cs", "3a", 0, 0, 0], ["Rb", "6c", 0, 0, 0.1992], ["Rb", "6c", 0, 0, 0.4024], ["I", "3b", 0, 0, 0.5], ["I", "6c", 0, 0, 0.1016], ["I", "6c", 0, 0, 0.2968]], "relaxed_in": "r²SCAN+rVV10", "starting_structure": "a calculated one from the Alexandria database"}, "ground_state": {"method": "r²SCAN+rVV10", "program": "dft", "energy_above_hull_meV_per_atom": 9, "magnetic_order": "none"}, "notes_on_the_results": {"notes": ["Every transition is moved up by 0.39 eV, which without the coupling would make the least direct gap 4.92 eV, as in HSE06. The coupling narrows r²SCAN's least direct gap by 0.31 eV, to 4.22 eV, which the shift makes 4.61 eV. It narrows r²SCAN's band gap by 0.31 eV, and the same change turns the 4.92 eV in HSE06 into 4.61 eV.", "The polarisations' onsets lie close together: their spread, from where one reaches 1 per μm to where all do, is 0.01 eV.", "Up to 12 eV, the mean ε₂, smoothed by 0.1 eV, has peaks of 4.2 at 6.8 eV and 4.3 at 8.5 eV.", "Without the coupling, by the same functional and shift, absorption would reach 1 per μm at 4.93 eV, which is 0.01 eV above its band gap of 4.92 eV; the index at 589 nm would be 1.73; the Abbe number would be 27.2; a film's efficiency would be 0.0%."]}, "run_times": {"this_property": ["r²SCAN single point, 2 runs (10 atoms): 12 s (25 k-points) and 24 s (100 k-points) on 4 vCPUs (Intel Xeon).", "r²SCAN single point with band energies, 2 runs (10 atoms, 25 k-points): 14 s (bands at 3 k-points) and 19 s (bands at 20 k-points) on 4 vCPUs (Intel Xeon).", "HSE06 single point with band energies (10 atoms, 16 k-points, bands at 2 k-points): 39 s on 16 vCPUs (Intel Xeon).", "r²SCAN+SOC single point with band energies (10 atoms, 25 k-points, with a search for the band edges over many further k-points): 15 s on 16 vCPUs (Intel Xeon).", "r²SCAN+SOC single point with independent-particle optics (10 atoms, 64 k-points, 1,728-point k-mesh for the optics, 294 bands): 12 min on 16 vCPUs (Intel Xeon).", "r²SCAN single point with independent-particle optics (10 atoms, 64 k-points, 1,728-point k-mesh for the optics, 147 bands): 88 s on 16 vCPUs (Intel Xeon).", "r²SCAN single point with independent-particle optics (10 atoms, 49 k-points, 147 bands, k·p interpolation between the k-points): 1.8 min on 4 vCPUs (Intel Xeon).", "Together these used 4.1 vCPU-hours."]}}